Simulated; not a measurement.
{"formula": "Y4PS2", "space_group": "C2/m", "property": "orbital make-up of the electronic states", "method": {"name": "r²SCAN, with Löwdin's projections of the states", "program": "our DFT code", "known_error": "In our tests on 61 crystals, our DFT code and VASP agreed within 0.05 eV on a centre and 1 point on a share nine times in ten, but another choice of orbitals often changes a share by 10 to 60% of itself, and typically moves a centre by 0.1 eV, or by 0.3 for an early metal's d and 0.7 for a metal's p."}, "notes": ["Our DFT code projects the states on free atoms' orbitals, made orthogonal by Löwdin's method, and our own script averages over energy, so counts and shares are approximate.", "A shell's centre is the mean energy of the middle 80% of its filled states, over all its element's atoms, and its marks are the means around their 10% and 90% points. Its count includes its share of the bonds, so a formally empty shell has one too.", "Energies are from the Fermi level, and states are counted down to −17 eV. A shell may have gaps between its marks, so its centre is a mean and needn't be a level. Weight in a distant band can pull a mark far out, and the centre too.", "Densities of states are of both spins, and are converged to about 5%, except beside narrow peaks and in dips. Those at the Fermi level are averaged over about 0.1 eV, so beside a steep edge they take in its tail.", "The rest of the states lies in shells that aren't named, such as most elements' outer s, or in no orbital, as between the atoms. Most metals' empty p shells aren't projected on, so their neighbours' counts and shares take in part of that weight.", "The d shell of Y is wide enough to take in part of the neighbours' states, so its weight in the filled states and at the Fermi level can be too high."], "values": {"filled_shells": {"Y 4d": {"electrons_per_atom": 2.1, "centre_eV": -2.7, "lower_mark_eV": null, "upper_mark_eV": -0.3}, "P 3p": {"electrons_per_atom": 3.9, "centre_eV": -3.13, "lower_mark_eV": -4.5, "upper_mark_eV": -2.4}, "S 3p": {"electrons_per_atom": 4.6, "centre_eV": -5.09, "lower_mark_eV": -5.9, "upper_mark_eV": -3.9}}, "states_at_the_fermi_level_per_eV_per_atom": 0.44, "mean_states_per_eV_per_atom_in_ranges_from_the_fermi_level": {"−1.5 to 0 eV": 0.48, "−0.3 to 0 eV": 0.52, "0 to 0.3 eV": 0.35, "0 to 1.5 eV": 0.52}, "shares_at_the_fermi_level_percent": {"Y 4d": 83, "P 3p": 3, "S 3p": 3, "the rest": 11}, "states_at_the_fermi_level_per_eV_per_atom_of_its_element": {"Y 4d": 0.63, "P 3p": 0.1, "S 3p": 0.05}}, "structure": {"cell": {"a": 14.663, "b": 3.894, "c": 6.633, "beta": 116.68}, "sites": [["Y", "4i", 0.123, 0, 0.4532], ["Y", "4i", 0.3767, 0, 0.038], ["P", "2a", 0, 0, 0], ["S", "4i", 0.2578, 0, 0.2604]], "relaxed_in": "r²SCAN", "starting_structure": "a calculated one from the Alexandria database"}, "ground_state": {"method": "r²SCAN", "program": "our DFT code", "energy_above_hull_meV_per_atom": 105, "magnetic_order": "none"}, "notes_on_the_results": {"notes": ["Part of Y 4d lies far down, among the s bands, which pull its lower mark down to −8.8 eV, so that isn't given as a value.", "Within 1.5 eV of the Fermi level the density of states, per eV and atom and averaged over about 0.1 eV, is highest (0.81) at −0.60 eV. It stays above half of that from −1.08 to +0.03 eV. Within 1.5 eV of the Fermi level it is lowest (0.013) at the lower end of that range."]}, "run_times": {"this_property": ["Our DFT code, r²SCAN single point with density of states (7 atoms, 600 k-points, 3,564-point k-mesh for the density of states): 37 s on 16 vCPUs (AMD EPYC)."]}}